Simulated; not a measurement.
{"formula": "Y3BiO7", "space_group": "P-1", "property": "point defect", "of": {"defect": "Yb on Y's site", "site_is_one_of": [["Y", "2i", 0.2651, 0.4768, 0.3869], ["Y", "2i", 0.271, 0.4629, 0.8827], ["Y", "2i", 0.462, 0.9944, 0.2516]]}, "method": {"name": "r²SCAN supercell at one k-point, searched from several starting structures in PBEsol, corrected for its size, and set against HSE06's band edges", "program": "VASP 6.6.1, with our DFT code for the band edges and the permittivity, and pydefect 0.10.1 for the correction", "known_error": "Levels of a 4f shell weren't checked against measurement, but in r²SCAN Eu's lay 1.1 and 2.9 eV nearer the valence band, in two crystals, than an empirical model of spectra puts them; formation energies were 0.5 eV off for Schottky and Frenkel pairs, nearly all in halides, and a like calculation of neutral oxygen vacancies was 0.8 eV off."}, "notes": ["Charges from +3 to −1 were calculated, in a supercell of 66 atoms whose images lie 9.9 Å apart. There, at one mean-value k-point, away from Γ, VASP relaxed 21 defect structures with PBEsol, and then, with r²SCAN, the best at each charge that the defect held. A relaxation stops, often at its first step in the second functional, once it is predicted to gain under 4 meV more in the first or 8 meV in the second, and that gain is counted. One that runs out of steps may have up to 50 meV left. The size correction (after Kumagai and Oba) uses a static permittivity of 15 to 21 by axis.", "Only the nearest neighbours are listed, so longer bonds may be left out.", "The remaining notes are on the crystal's structure and ground state.", "The gap in r²SCAN is typically 20 to 30% too narrow, by our tests."], "caution": "Some of these results are doubtful; see the notes after them.", "structure": {"cell": {"a": 6.497, "b": 6.488, "c": 7.643, "alpha": 73.1, "beta": 89.69, "gamma": 81.3}, "sites": [["Y", "2i", 0.2651, 0.4768, 0.3869], ["Y", "2i", 0.271, 0.4629, 0.8827], ["Y", "2i", 0.462, 0.9944, 0.2516], ["Bi", "1a", 0, 0, 0], ["Bi", "1b", 0, 0, 0.5], ["O", "2i", 0.0672, 0.6517, 0.6206], ["O", "2i", 0.0741, 0.6708, 0.0366], ["O", "2i", 0.1209, 0.9013, 0.2754], ["O", "2i", 0.2964, 0.0712, 0.5145], ["O", "2i", 0.2996, 0.0759, 0.9517], ["O", "2i", 0.4436, 0.3515, 0.1671], ["O", "2i", 0.4545, 0.3624, 0.6555]], "relaxed_in": "r²SCAN", "starting_structure": "a guess, made by putting other elements into another crystal's structure, and relaxing or resizing it with learned potentials"}, "values": {"stable_charges": null, "transition_levels": null, "formation_energy_with_fermi_level_at_valence_band_top_eV": null, "formation_energy_with_fermi_level_in_mid_gap_eV": null}, "ground_state": {"method": "r²SCAN", "program": "our DFT code", "energy_above_hull_meV_per_atom": 0, "magnetic_order": "none"}, "notes_on_the_results": {"notes": ["The band edges are HSE06's, by our DFT code, 3.0 eV apart. Aligned by the mean electrostatic potential, HSE06's valence-band top lies 0.74 eV below r²SCAN's, and its conduction-band bottom 0.25 eV above r²SCAN's, whose gap is 2.05 eV with the supercell's settings. These values leave out spin–orbit coupling, which widens the ground state's gap by 0.04 eV. Unless it is said below, a deep level stays put while those edges move, so its depth changes by that edge's shift.", "The defect's levels aren't settled, since at a charge of +3 and +1 a run didn't finish or didn't settle.", "The study goes on without counting those runs of the defect, so none of the numbers below is settled. As the Fermi level rises through the gap, the defect's charge goes from +2 to 0. (+2/0) lies 0.57 eV above the valence-band top and 2.48 eV below the conduction-band bottom. It takes more than one electron at once (negative U), and there the charge +1 lies 0.54 eV higher.", "At a charge of 0, with one unpaired electron and 92% of the atoms' spin on one Yb, it has 7 O at 2.25 to 2.52 Å, where Y had 7 O at 2.29 to 2.53 Å. At a charge of +2, with one unpaired electron and 91% of the atoms' spin on one Yb, it has 7 O at 2.15 to 2.54 Å, where Y had 7 O at 2.29 to 2.53 Å, and one O atom has moved 1.2 Å off its site, and two O have formed a bond of 1.50 Å.", "Formation energy, not settled: 0.13 eV with the Fermi level in mid-gap (−1.00 eV at the valence-band top and 0.13 eV at the conduction-band bottom), with chemical potentials, counted from the elements at 0 K, of −7.75 eV for Yb and −8.75 eV for Y, in equilibrium with solid Y₂O₃ from the Materials Project, solid Yb₂O₃ from the Materials Project and solid Y₃Bi₅O₁₂ (structure by analogy). By these energies the crystal can't form from O₂ at 1000 K and 1 bar (−1.10 eV for O), so the growth that needs the least of that gas is taken, whether or not it is the best. Where the energy is below zero, the defect would form until it had moved the Fermi level.", "At a charge of +3, +2, +1 and −1 at least one starting structure didn't settle, or rearranged the whole cell, and is left out. It didn't settle on every site, so a lower one may have been missed. Where Yb has a partly filled d or f shell, its levels are less sure, since r²SCAN misplaces such a shell. Spin–orbit coupling is left out, though it is strong in the f shell of Yb.", "The remaining notes are on the crystal's structure and ground state.", "Learned potentials relaxed some other structures of this formula and put them higher, and DFT didn't calculate them, so one may still be lower."]}, "run_times": {"this_property": ["Our DFT code, r²SCAN single point (22 atoms, 36 k-points): 11 s on 4 vCPUs (AMD EPYC).", "Our DFT code, HSE06 single point with band energies (22 atoms, 36 k-points, bands at 1 k-point): 3.3 min on 16 vCPUs (AMD EPYC).", "Our DFT code, r²SCAN single point with band energies (22 atoms, 75 k-points, bands at 4 k-points): 8 s on 16 vCPUs (AMD EPYC).", "Our DFT code, r²SCAN DFPT Γ-point phonons, permittivity and Born charges with their ground state (22 atoms, 60 k-points, further k-points of its own for the field's response): 93 s on 16 vCPUs (AMD EPYC).", "pydefect, finite-size charge corrections, 14 runs: 2 to 3 s each on 4 vCPUs, summing to 31 s.", "Its runs, timed or not, include those on the perfect crystal, and any on an element, but not those behind its hull of competing phases."]}}